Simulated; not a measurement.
{"formula": "K3AgMn2Cl8", "space_group": "P-3m1", "property": "orbital make-up of the electronic states", "method": {"name": "r²SCAN+U+rVV10 (U = 1.7 eV on Mn), with Löwdin's projections of the states", "program": "our DFT code", "known_error": "In our tests on eleven compounds of Cr to Ni, VASP's U, which acts on other orbitals than our DFT code's, gave the d states 1 to 9 points more of the valence edge, in one made the lowest empty state another band's, and moved the d states' centre up by up to 0.4 eV and the anion's p down by up to 0.6 in the five where those were compared, while another choice of orbitals often changes a share by 10 to 60% of itself."}, "notes": ["Our DFT code projects the states on free atoms' orbitals, made orthogonal by Löwdin's method, and our own script averages over energy, so counts and shares are approximate.", "A shell's centre is the mean energy of the middle 80% of its filled states, over all its element's atoms, and its marks are the means around their 10% and 90% points. Its count includes its share of the bonds, so a formally empty shell has one too.", "Energies are from the valence-band top, and states are counted down to −12 eV, or −17 for K 3p and Cl 3p. A shell may have gaps between its marks, so its centre is a mean and needn't be a level. Weight in a distant band can pull a mark far out, and the centre too.", "The U lowers the filled states of the shell that it acts on and raises the empty ones, so these figures depend on its size.", "The shares of the highest filled and the lowest empty state are means over any states that are degenerate with them. Those within 0.3 eV can differ, since a flatter band nearby can outweigh that state.", "The remaining notes are on the crystal's structure and ground state.", "In our tests on five chlorides and bromides, the gap in r²SCAN with a U was up to 1.5 eV too narrow.", "r²SCAN+U+rVV10 can choose the wrong magnetic order, or give one to a crystal that really has none."], "caution": "Some of these results are doubtful; see the notes after them.", "structure": {"cell": {"a": 7.166, "c": 8.927}, "sites": [["K", "1a", 0, 0, 0], ["K", "2d", "1/3", "2/3", 0.4039], ["Ag", "1b", 0, 0, 0.5], ["Mn", "2d", "1/3", "2/3", 0.8169], ["Cl", "2d", "1/3", "2/3", 0.0736], ["Cl", "6i", 0.1648, 0.8352, 0.693]], "relaxed_in": "r²SCAN+U+rVV10 (U = 1.7 eV on Mn)", "starting_structure": "a calculated one from the Alexandria database"}, "values": {"filled_shells": {"K 3p": {"electrons_per_atom": 6.0, "centre_eV": -13.02, "lower_mark_eV": -13.1, "upper_mark_eV": -12.9}, "Ag 4d": {"electrons_per_atom": 9.9, "centre_eV": -1.97, "lower_mark_eV": -3.9, "upper_mark_eV": -0.6}, "Mn 3d": {"electrons_per_atom": 5.2, "centre_eV": -3.08, "lower_mark_eV": -4.5, "upper_mark_eV": -1.1}, "Cl 3p": {"electrons_per_atom": 5.7, "centre_eV": -2.64, "lower_mark_eV": -4.3, "upper_mark_eV": -1.3}}, "shares_within_0.3_eV_of_the_valence_band_top_percent": {"Cl 3p": 49, "Ag 4d": 34, "Mn 3d": 14, "the rest": 3}, "shares_within_0.3_eV_of_the_conduction_band_bottom_percent": {"Mn 3d": 16, "Cl 3p": 4, "the rest": 80}, "shares_of_the_highest_filled_state_percent": {"Cl 3p": 52, "Ag 4d": 31, "Mn 3d": 15, "the rest": 2}, "shares_of_the_lowest_empty_state_percent": {"Mn 3d": 10, "Cl 3p": 2, "the rest": 88}}, "ground_state": {"method": "r²SCAN+U+rVV10", "program": "our DFT code", "energy_above_hull_meV_per_atom": 95, "magnetic_order": "antiferromagnetic"}, "notes_on_the_results": {"notes": ["The highest energy at which K 3p holds most of the states is −12.86 eV, and the next band begins 7.70 eV above that.", "The rest of the states lies in shells that aren't named, such as most elements' outer s, or in no orbital, as between the atoms. At the conduction-band bottom it is so large that the named shells are a poor description. Most metals' empty p shells aren't projected on, so their neighbours' counts and shares take in part of that weight."]}, "run_times": {"this_property": ["Our DFT code, r²SCAN+U+rVV10 single point with density of states (28 atoms, 36 k-points, 280-point k-mesh for the density of states, spin-polarised): 11 min on 16 vCPUs (Intel Xeon)."]}}